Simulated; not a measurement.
{"material": "amorphous SiO₂/largely crystalline HfO₂ with an oxide layer of 75% V and 25% Zr", "family": "dipole layers between amorphous silica and largely crystalline hafnia", "design": {"dopant": "Zr", "codopant": "V", "share": 75}, "added_cations_1e14_per_cm2": {"V": 5.44, "Zr": 1.81}, "method": "Learned potentials made this structure. NEP89 quenched the two films, and PET-MAD relaxed them, and then, with every mass set to 25 u, melted the middle of the stack at 5000 K, held it at 3200 K for 4.5 ps, cooled it to 1400 K in 9 ps and then to 100 K, and relaxed it. r²SCAN at 500 eV (PAW, Γ point, dipole correction) then relaxed it for up to 12 steps, towards 0.12 eV/Å. Atoms tagged 0 stayed where the potentials put them, and those tagged 2 moved as one body. The undoped stacks' and crystalline oxides' values were calculated beforehand in the DFT code, with the same PAW files. A threshold shift is the vacuum step of a blank, which is the same stack with a layer of HfO₂, less this stack's.", "check_against_measurements": "This method missed its check: for six elements, differences between mean shifts were 0.32 V off, where 0.25 was allowed and predicting no change gives 0.44. That supports a large change's direction, and not its size. The other quantities are unchecked. No measured shift was compared for V. No measured shift was compared for Zr.", "limits": "There is no silicon channel, gate metal or fixed charge, and the layer was put at the interface by hand. The potentials have no explicit long-range electrostatics. PET-MAD's energies favour large dipoles more than r²SCAN's do, so it probably exaggerates differences between layers. The slab's free faces can set its gap. The melt's height is fixed by an assumed volume for each oxide, which the added thickness mostly repeats.", "note": "This is one small glass. Its step scatters from glass to glass by 0.6 to 1.2 V, depending on the layer, so only the mean of many is a prediction. A state's shares are as the DFT code divides it among the atoms, and another division would give other shares.", "zero_of_the_shifts": "The blank only adds HfO₂ to HfO₂, which should shift nothing, yet its vacuum step lies 0.26 ± 0.05 V from that of the stack with no layer, for an unknown cause. So the zero of these shifts is unsure by about that much, and those from the blank were mostly more negative than the measured ones. This layer's mean shift is negative from the blank and positive from the stack with no layer, so the calculation doesn't show which way it moves a threshold.", "threshold_shift_of_all_cells_V": {"mean": -0.141, "standard_error": 0.065, "cells": 125, "mean_from_the_stack_with_no_layer": 0.126}, "r2SCAN": {"vacuum_step_hafnia_less_silica_eV": -1.67, "slab_gap_eV": 1.919, "highest_filled_state_shares": {"Si": 0.0, "O": 0.95, "Hf": 0.05, "V": 0.0, "Zr": 0.0}, "lowest_empty_state_shares": {"Si": 0.0, "O": 0.23, "Hf": 0.02, "V": 0.75, "Zr": 0.0}, "threshold_shift_V": 0.298, "largest_force_left_eV_per_angstrom": 0.048, "dopants": {"V": {"effective_coordination_number": 3.78, "oxygen_bond_angstrom": 1.722, "share_of_its_oxygens_on_Si": 0.12, "share_of_its_oxygens_on_Hf": 0.56}, "Zr": {"effective_coordination_number": 5.33, "oxygen_bond_angstrom": 2.08, "share_of_its_oxygens_on_Si": 0.17, "share_of_its_oxygens_on_Hf": 0.33}}, "Si_O_Si_bridges": 45, "oxygens_on_one_Si": 6, "O_O_bonds": 0}, "structure_from_the_learned_potentials": {"cell_angstrom": [10.5, 10.5, 30.0], "elements": "Si Si Si O Si O Si O O O O Si Si Si Si O O Si O Si Si O O Si O Si O O Si O O Si O Si O Si Si O Si Si Si O O O O O O O O Si O O O O Si O O O O O O O O O O O O O O O O O O Hf Hf O O O O O O O O O Hf O O O O O O O O Hf O O O Hf O Hf O O Hf O Hf Hf Hf O O O Hf O O Hf Hf O O Hf O O Hf Hf O O O Hf Hf O O Hf Hf O Hf O O O O Hf Hf O O Hf O O O O O O O V V V V Zr Zr O O O V O O O O O O O O O V O O", "tags": "101111000111011101011101101001101000010001110000010101001001000001010111211112112111222122212111221211221122222222112222112121111211212112121221111111111111111111111111111", "positions_angstrom": [[2.897, 6.32, 11.636], [4.583, 10.281, 6.334], [5.659, 6.091, 11.212], [0.396, 0.926, 11.171], [8.154, 9.448, 13.701], [8.368, 4.1, 10.277], [7.96, 3.932, 8.72], [3.571, 0.845, 5.576], [2.392, 4.998, 7.838], [2.206, 2.39, 12.831], [5.834, 6.923, 9.846], [8.551, 6.786, 12.092], [2.43, 1.911, 6.093], [1.499, 10.338, 10.687], [4.528, 3.192, 10.583], [2.752, 0.54, 9.888], [4.439, 0.126, 7.937], [1.923, 3.567, 11.737], [9.932, 1.533, 7.592], [9.391, 3.973, 11.528], [9.319, 1.056, 11.525], [4.427, 6.638, 12.092], [4.771, 2.489, 9.115], [2.042, 8.621, 13.145], [5.373, 4.54, 10.8], [3.667, 1.329, 8.738], [3.042, 6.308, 10.012], [2.744, 3.464, 5.665], [8.448, 7.494, 6.891], [8.625, 7.947, 13.216], [2.122, 9.838, 12.091], [3.612, 7.319, 6.621], [2.467, 4.948, 12.371], [7.721, 10.218, 6.152], [0.664, 5.128, 5.972], [2.115, 6.365, 8.67], [6.062, 6.389, 8.359], [9.014, 2.525, 12.184], [2.249, 4.91, 6.213], [8.604, 1.15, 8.446], [9.87, 1.815, 5.988], [2.912, 3.344, 10.472], [0.652, 9.136, 9.888], [9.169, 7.456, 10.747], [9.361, 3.34, 5.651], [0.924, 1.578, 5.524], [7.606, 2.42, 8.261], [9.434, 7.773, 8.169], [8.337, 8.736, 5.85], [10.234, 7.792, 9.568], [4.711, 6.505, 7.499], [4.285, 3.105, 14.639], [7.852, 10.403, 7.765], [8.726, 10.473, 12.566], [9.651, 4.77, 6.395], [9.295, 4.494, 7.967], [0.668, 6.492, 9.356], [6.132, 10.405, 5.807], [3.072, 6.178, 5.565], [9.29, 5.348, 12.41], [4.128, 8.732, 6.035], [7.008, 7.414, 7.584], [8.808, 6.131, 6.06], [6.715, 4.896, 8.349], [2.352, 7.602, 7.631], [0.749, 8.716, 14.161], [8.712, 0.802, 5.409], [1.787, 7.354, 12.158], [2.51, 1.845, 7.72], [8.681, 0.878, 10.033], [7.007, 6.323, 12.028], [0.45, 3.794, 11.14], [8.694, 1.725, 24.518], [3.3, 3.514, 20.447], [0.563, 8.685, 19.181], [5.102, 1.492, 17.124], [1.083, 6.854, 15.951], [8.664, 3.475, 22.563], [4.527, 3.267, 18.855], [2.811, 4.829, 16.81], [1.009, 8.711, 24.591], [9.749, 3.632, 18.902], [4.484, 8.724, 21.029], [4.51, 5.228, 20.931], [4.818, 5.213, 23.047], [8.697, 8.717, 24.527], [8.661, 10.464, 22.571], [7.353, 3.089, 18.537], [5.938, 3.466, 22.751], [3.448, 1.717, 24.53], [8.667, 6.975, 22.562], [7.48, 0.258, 18.524], [0.694, 6.969, 22.762], [3.228, 10.376, 20.5], [10.065, 1.761, 17.316], [1.976, 10.499, 18.682], [3.449, 8.708, 24.518], [7.408, 6.966, 24.144], [2.029, 8.624, 20.516], [10.074, 5.221, 23.049], [2.119, 1.656, 20.645], [7.246, 8.664, 20.119], [7.402, 3.47, 24.144], [3.415, 6.946, 22.57], [8.407, 6.897, 20.397], [3.476, 6.959, 20.481], [10.074, 8.716, 23.06], [3.408, 10.47, 22.573], [3.409, 3.457, 22.564], [3.447, 5.204, 24.524], [10.074, 1.718, 23.056], [1.007, 1.719, 24.586], [1.004, 5.219, 24.582], [7.405, 10.468, 24.152], [0.639, 5.213, 19.368], [9.859, 5.184, 20.939], [0.686, 3.468, 22.765], [2.159, 10.464, 24.161], [6.258, 8.714, 24.575], [0.687, 10.466, 22.778], [0.692, 1.773, 19.2], [5.814, 1.665, 19.161], [6.253, 5.217, 24.573], [10.438, 8.997, 17.06], [8.694, 5.225, 24.514], [7.189, 6.058, 16.369], [8.431, 10.489, 20.416], [8.62, 4.464, 16.411], [7.378, 5.235, 20.455], [2.157, 6.96, 24.154], [8.351, 3.522, 20.448], [4.557, 10.49, 18.972], [4.817, 1.718, 23.053], [2.066, 5.366, 20.691], [6.255, 1.723, 24.576], [9.848, 1.722, 20.797], [9.771, 8.74, 20.871], [4.825, 8.712, 23.051], [8.897, 0.135, 17.051], [5.933, 10.467, 22.767], [9.913, 10.399, 18.996], [2.158, 3.464, 24.152], [5.94, 6.963, 22.753], [4.622, 1.715, 20.904], [7.281, 1.706, 20.665], [7.896, 1.822, 16.299], [8.912, 9.699, 15.17], [9.038, 7.051, 15.685], [6.042, 8.96, 17.085], [6.175, 8.268, 18.59], [8.588, 3.028, 17.275], [2.522, 6.484, 16.859], [3.508, 0.539, 17.395], [4.348, 3.4, 16.672], [5.032, 8.764, 15.01], [3.563, 9.878, 16.255], [4.795, 7.375, 18.89], [1.746, 3.52, 19.021], [3.89, 2.019, 13.38], [9.956, 6.928, 19.03], [4.847, 2.251, 11.876], [5.832, 4.674, 16.604], [7.326, 6.959, 18.213], [3.806, 7.296, 16.32], [2.003, 6.883, 18.565], [3.428, 8.42, 13.91], [4.146, 0.54, 13.941], [6.185, 7.112, 15.119], [10.333, 8.078, 15.57], [2.634, 1.881, 16.908], [6.576, 9.577, 13.963]]}, "structure_after_r2SCAN": {"cell_angstrom": [10.5, 10.5, 30.0], "elements": "Si Si Si O Si O Si O O O O Si Si Si Si O O Si O Si Si O O Si O Si O O Si O O Si O Si O Si Si O Si Si Si O O O O O O O O Si O O O O Si O O O O O O O O O O O O O O O O O O Hf Hf O O O O O O O O O Hf O O O O O O O O Hf O O O Hf O Hf O O Hf O Hf Hf Hf O O O Hf O O Hf Hf O O Hf O O Hf Hf O O O Hf Hf O O Hf Hf O Hf O O O O Hf Hf O O Hf O O O O O O O V V V V Zr Zr O O O V O O O O O O O O O V O O", "tags": "101111000111011101011101101001101000010001110000010101001001000001010111211112112111222122212111221211221122222222112222112121111211212112121221111111111111111111111111111", "positions_angstrom": [[2.933, 6.31, 11.628], [4.583, 10.281, 6.334], [5.705, 6.072, 11.214], [0.45, 0.942, 11.155], [8.292, 9.444, 13.677], [8.39, 4.096, 10.274], [7.96, 3.932, 8.72], [3.571, 0.845, 5.576], [2.392, 4.998, 7.838], [2.272, 2.409, 12.841], [5.842, 6.914, 9.85], [8.599, 6.78, 12.082], [2.43, 1.911, 6.093], [1.529, 10.342, 10.662], [4.561, 3.195, 10.569], [2.765, 0.553, 9.874], [4.439, 0.126, 7.937], [1.955, 3.582, 11.748], [9.932, 1.533, 7.592], [9.42, 3.964, 11.517], [9.375, 1.063, 11.502], [4.465, 6.589, 12.095], [4.771, 2.489, 9.115], [2.192, 8.664, 13.092], [5.44, 4.514, 10.817], [3.667, 1.329, 8.738], [3.055, 6.296, 10.006], [2.744, 3.464, 5.665], [8.448, 7.494, 6.891], [8.722, 7.93, 13.212], [2.229, 9.87, 12.037], [3.612, 7.319, 6.621], [2.459, 4.97, 12.396], [7.721, 10.218, 6.152], [0.664, 5.128, 5.972], [2.115, 6.365, 8.67], [6.062, 6.389, 8.359], [9.047, 2.517, 12.177], [2.249, 4.91, 6.213], [8.604, 1.15, 8.446], [9.87, 1.815, 5.988], [2.952, 3.393, 10.488], [0.669, 9.139, 9.885], [9.19, 7.457, 10.737], [9.361, 3.34, 5.651], [0.924, 1.578, 5.524], [7.606, 2.42, 8.261], [9.434, 7.773, 8.169], [8.337, 8.736, 5.85], [10.246, 7.799, 9.558], [4.711, 6.505, 7.499], [4.481, 3.14, 14.529], [7.852, 10.403, 7.765], [8.853, 10.447, 12.533], [9.651, 4.77, 6.395], [9.295, 4.494, 7.967], [0.674, 6.493, 9.361], [6.132, 10.405, 5.807], [3.072, 6.178, 5.565], [9.324, 5.337, 12.401], [4.128, 8.732, 6.035], [7.008, 7.414, 7.584], [8.808, 6.131, 6.06], [6.715, 4.896, 8.349], [2.352, 7.602, 7.631], [0.898, 8.821, 14.097], [8.712, 0.802, 5.409], [1.87, 7.387, 12.15], [2.51, 1.845, 7.72], [8.713, 0.879, 10.028], [7.049, 6.34, 12.026], [0.482, 3.78, 11.141], [8.992, 1.793, 24.39], [3.599, 3.58, 20.321], [0.844, 8.747, 19.068], [5.382, 1.539, 16.983], [1.359, 6.933, 15.809], [8.962, 3.544, 22.435], [4.812, 3.316, 18.721], [3.044, 4.855, 16.673], [1.308, 8.779, 24.463], [10.038, 3.727, 18.748], [4.794, 8.788, 20.888], [4.811, 5.292, 20.798], [5.117, 5.282, 22.92], [8.996, 8.786, 24.399], [8.959, 10.533, 22.443], [7.66, 3.14, 18.411], [6.236, 3.535, 22.623], [3.746, 1.786, 24.402], [8.965, 7.044, 22.434], [7.767, 0.322, 18.413], [0.992, 7.038, 22.634], [3.528, 10.433, 20.377], [10.367, 1.822, 17.203], [2.278, 10.569, 18.566], [3.748, 8.777, 24.39], [7.706, 7.035, 24.016], [2.334, 8.677, 20.367], [10.372, 5.29, 22.921], [2.415, 1.709, 20.53], [7.56, 8.716, 19.99], [7.701, 3.539, 24.016], [3.713, 7.015, 22.442], [8.713, 6.944, 20.285], [3.776, 7.013, 20.356], [10.372, 8.785, 22.933], [3.707, 10.538, 22.445], [3.708, 3.526, 22.436], [3.746, 5.273, 24.396], [10.373, 1.787, 22.928], [1.306, 1.788, 24.458], [1.303, 5.288, 24.454], [7.704, 10.537, 24.024], [0.938, 5.275, 19.244], [10.161, 5.247, 20.812], [0.984, 3.537, 22.637], [2.457, 10.533, 24.033], [6.557, 8.783, 24.447], [0.986, 10.535, 22.65], [1.006, 1.829, 19.073], [6.111, 1.734, 19.036], [6.551, 5.286, 24.445], [10.707, 9.056, 16.965], [8.993, 5.294, 24.386], [7.454, 6.092, 16.251], [8.726, 10.56, 20.299], [8.903, 4.508, 16.26], [7.686, 5.29, 20.318], [2.456, 7.029, 24.026], [8.658, 3.577, 20.315], [4.853, 10.565, 18.852], [5.116, 1.787, 22.926], [2.361, 5.433, 20.569], [6.554, 1.792, 24.449], [10.146, 1.805, 20.664], [10.076, 8.809, 20.755], [5.124, 8.781, 22.923], [9.176, 0.208, 16.949], [6.232, 10.536, 22.639], [10.206, 10.465, 18.888], [2.456, 3.533, 24.024], [6.238, 7.032, 22.625], [4.923, 1.787, 20.779], [7.572, 1.768, 20.552], [8.211, 1.872, 16.171], [9.081, 9.691, 15.124], [9.29, 7.064, 15.629], [6.306, 9.009, 17.003], [6.46, 8.302, 18.491], [8.899, 3.091, 17.145], [2.778, 6.513, 16.724], [3.797, 0.598, 17.288], [4.612, 3.453, 16.54], [5.214, 8.755, 14.938], [3.802, 9.888, 16.194], [5.08, 7.399, 18.762], [2.041, 3.577, 18.918], [3.967, 2.022, 13.338], [10.248, 6.994, 18.909], [4.881, 2.202, 11.823], [6.113, 4.687, 16.476], [7.603, 7.0, 18.089], [4.109, 7.302, 16.262], [2.292, 6.907, 18.421], [3.575, 8.447, 13.857], [4.214, 0.551, 13.907], [6.425, 7.145, 15.032], [10.556, 8.125, 15.495], [2.903, 1.928, 16.8], [6.717, 9.626, 13.926]]}, "run_times": ["melt and quench of 2 cells with the learned potential PET-MAD, 64 runs (171 atoms): 2,370 to 6,006 s each on 4 vCPUs (AMD EPYC, Intel Xeon).", "r²SCAN relaxation, 128 runs (171 atoms): 114 to 1,258 s each on 16 vCPUs (AMD EPYC, Intel Xeon).", "HSE06 single point, 3 runs (171 atoms): 1,173 to 1,382 s each on 16 vCPUs (Intel Xeon)."]}